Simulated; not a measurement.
{"formula": "Sn3As4", "space_group": "P-43m", "property": "electric field gradients and quadrupole couplings", "method": {"name": "r²SCAN+rVV10", "program": "dft", "known_error": "In our tests on 74 crystals, 83 quadrupole couplings of various elements lay typically 10% from the measured ones, and within 25% four times in five, though small ones can be far off."}, "notes": ["The gradients are for atoms at rest. Vzz is the tensor's principal value of largest size. A coupling is the size of eQVzz/h, for the isotope's tabulated quadrupole moment Q (Stone, IAEA, INDC(NDS)-0833, 2021).", "Spin–orbit coupling is left out, which can move the gradients at and beside Sn. In our tests it moved some heavy elements' by next to nothing, and Bi's in Bi₂Se₃ by over half."], "caution": "The crystal's structure or ground state is in some doubt; see the notes after the results.", "structure": {"cell": {"a": 5.777}, "sites": [["Sn", "3c", 0, 0.5, 0.5], ["As", "4e", 0.2141, 0.2141, 0.2141]], "relaxed_in": "r²SCAN+rVV10", "starting_structure": "a calculated one from the Materials Project"}, "values": {"sites": {"Sn": {"Vzz_1e21_V_per_m2": 1.58, "asymmetry": 0.0}, "As": {"Vzz_1e21_V_per_m2": -4.77, "asymmetry": 0.0, "Vzz_axis": "along ⟨111⟩", "isotope": "75As", "quadrupole_coupling_size_MHz": 35.9, "highest_NQR_line_MHz": 17.9}}}, "ground_state": {"method": "r²SCAN+rVV10", "program": "dft", "energy_above_hull_meV_per_atom": 14, "magnetic_order": "none"}, "notes_on_the_results": {"notes": ["Among the atoms of As, Vzz lies along 4 different directions.", "By Löwdin's projections, As's p orbital along the axis of Vzz holds 1.27 electrons, and the two across it 1.12 each on average. These counts move charge from anions to cations, so they compare only between sites with like neighbours, and to about 0.03 electron. In our tests an imbalance of under 0.2 electron followed the gradient poorly.", "The remaining notes are on the crystal's structure and ground state.", "At its size, the gap in r²SCAN+rVV10 is typically 20 to 40% too narrow, by our tests, and can be under half the real one."]}, "run_times": {"this_property": ["r²SCAN+rVV10 single point with electric field gradients (7 atoms, 256 k-points): 6 s on 4 vCPUs (AMD EPYC).", "r²SCAN+rVV10 single point (7 atoms, 256 k-points): 8 s on 4 vCPUs (AMD EPYC).", "Together these used 56 vCPU-seconds."]}}